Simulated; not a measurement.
{"formula": "Ca10Bi3Sb3", "space_group": "P-62m", "property": "phonon-limited electrical resistivity", "method": {"name": "An attempt at harmonic phonons and their coupling to the electrons by linear response in r²SCAN, without spin–orbit coupling, and then at the Boltzmann equation, whose result our own script scales to the converged plasma energy", "program": "dft", "known_error": "In our tests it gave 0.35 to 1.6 times the measured resistivities of 37 compounds, and typically 0.85 times."}, "notes": ["Bi and Sb are ordered here on sites with like surroundings, over which a real sample may mix them at random. The resistivity is the ordered model's. Scattering by disorder is left out, and can far outweigh the phonons', so the disordered alloy's may be many times higher.", "The second relaxation and the linear response have no dispersion forces."], "caution": "Some of these results are doubtful; see the notes after them.", "structure": {"cell": {"a": 9.084, "c": 6.997}, "sites": [["Ca", "3f", 0.2505, 0, 0], ["Ca", "3g", 0.7488, 0, 0.5], ["Ca", "4h", "1/3", "2/3", 0.2528], ["Bi", "3f", 0.6104, 0, 0], ["Sb", "3g", 0.3887, 0, 0.5]], "relaxed_in": "r²SCAN+rVV10", "starting_structure": "a calculated one from the Alexandria database"}, "values": {"resistivity_300K_microohm_cm": null}, "ground_state": {"method": "r²SCAN+rVV10", "program": "dft", "energy_above_hull_meV_per_atom": 12, "magnetic_order": "ferromagnetic", "kind_of_order_is_decided_in_this_method": false}, "notes_on_the_results": {"notes": ["No value is given. The ground state has moments, which a run in PBEsol didn't keep, and this calculation is of the crystal without them.", "It is a semimetal or a poor metal, with a plasma energy of 0.9 eV in r²SCAN, whose few carriers depend too much on the functional and the mesh. The run for the linear response has 4.4 times as many states at the Fermi level as the ground state's, so its coupling could be that of another state. Relaxed again, its volume is 1.8% larger. The run's numbers follow all the same. They may be far off.", "The DFT code relaxed the crystal again in r²SCAN, where its volume is 1.8% larger. Linear response gave its harmonic phonons and their coupling to the electrons, on a mesh that stands for a supercell 14 Å wide. The electrons' smearing of 0.4 eV, with which the phonons were calculated, can hide a weak charge-density wave. For the sums over the Fermi surface, the phonons and their coupling were interpolated onto a much denser mesh.", "By the Boltzmann equation, phonons give a perfect crystal 945 μΩ cm at 300 K, as the inverse of its mean conductivity. It is 1224 in the plane of a and b, and 649 along c.", "Carriers, in r²SCAN: a plasma energy of 0.90 eV, 0.43 states per eV per atom at the Fermi level, and a root mean square speed of 0.15 × 10⁶ m/s. The plasma energy is a root mean square over directions. It is 0.752 in the plane of a and b, and 1.15 along c. The density of states is averaged over much less than 0.1 eV, and a mean over that range differs from it.", "Scattering: λ = 0.71, and λ_tr = 0.76 with each collision counted by how much it turns the current. Half of λ_tr comes from phonons under 6.9 meV. The lifetime, by Drude's formula, is 6.36 fs.", "In μΩ cm, the resistivity is 1207 λ_tr over the square of the plasma energy in eV, times 0.99 for how fully 300 K excites the phonons, and times 0.84 for the rest: the current favours the states that scatter least, and the bands change within kT of the Fermi level. With only the temperature and the phonons' excitation changed, as in Ziman's formula, it rises by 0.340% per K at 300 K, and falls to 215 μΩ cm at 77 K, where that formula errs high. Half of the resistivity at 77 K comes from phonons under 6.3 meV.", "The mean free path, weighted by the current, is 1.80 nm. That is so short that a real crystal's resistivity would begin to saturate, below this value. A square wire 8 nm wide along c, the best of three directions at right angles, would have 711 μΩ cm, if its walls scatter every electron diffusely. Wires in other directions may differ: in our two tests on cubic metals, they gave up to 7% more in NiAl, and about twice as much in ReO₃.", "By Drude's formula, the resistivity is scaled from the plasma energy on the Fermi surface's mesh to the converged one. The mean free path isn't scaled, and its change with the mesh isn't given. With an eighth of the points on the mesh for the Fermi surface, the resistivity comes out 9% lower, and changes by up to 12% along single directions, and the wire's differs by 12%. That is usually mostly the coarser mesh's own error, and no error bar. The full mesh's density of states is within 3% of the converged one. The phonons' own mesh wasn't refined.", "The Fermi level lies on a narrow peak, where the density of states is 43% above its mean over about 0.2 eV either way. The smeared phonons don't feel that peak, and scattering would wash it out, so λ may be too high. Spin–orbit coupling is left out, which may matter with Bi.", "The remaining notes are on the crystal's structure and ground state.", "The magnetic order is undecided, since a rougher run with opposed spins, which are slight within the atomic spheres, ended near or below parallel spins and wasn't followed up. DFT often gives a metal weak moments that the real one lacks, so this one's may not be real.", "The ground state's bands, in r²SCAN+rVV10, touch or overlap only slightly, and that functional can close a real gap."]}, "run_times": {"this_property": ["r²SCAN single point (16 atoms, 36 k-points): 9 s on 4 vCPUs (AMD EPYC).", "r²SCAN single point (16 atoms, 252 k-points): 16 s on 16 vCPUs (Intel Xeon).", "r²SCAN relaxation (16 atoms, 96 k-points, 5 steps): 14 s on 16 vCPUs (Intel Xeon).", "r²SCAN DFPT electron–phonon coupling with its ground state, Boltzmann resistivity and Eliashberg equations (16 atoms, 4×4×4 k-mesh, 2×2×2 q-mesh, 12×12×12 fine k- and q-mesh): 31 min on 60 vCPUs (Intel Xeon).", "Together these used 31 vCPU-hours."]}}